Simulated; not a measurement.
{"formula": "Zr2Cr3Mn", "space_group": "C2/m", "property": "orbital make-up of the electronic states", "method": {"name": "r²SCAN, with Löwdin's projections of the states", "program": "our DFT code", "known_error": "In our tests on 61 crystals, our DFT code and VASP agreed within 0.05 eV on a centre and 1 point on a share nine times in ten, but another choice of orbitals often changes a share by 10 to 60% of itself, and typically moves a centre by 0.1 eV, or by 0.3 for an early metal's d and 0.7 for a metal's p."}, "notes": ["Our DFT code projects the states on free atoms' orbitals, made orthogonal by Löwdin's method, and our own script averages over energy, so counts and shares are approximate.", "A shell's centre is the mean energy of the middle 80% of its filled states, over all its element's atoms, and its marks are the means around their 10% and 90% points. Its count includes its share of the bonds, so a formally empty shell has one too.", "Energies are from the Fermi level, and states are counted down to −12 eV, or −17 for Zr 4d and Cr 3d. A shell may have gaps between its marks, so its centre is a mean and needn't be a level. Weight in a distant band can pull a mark far out, and the centre too.", "Densities of states are of both spins, and are converged to about 5%, except beside narrow peaks and in dips. Those at the Fermi level are averaged over about 0.1 eV, so beside a steep edge they take in its tail.", "The rest of the states lies in shells that aren't named, such as most elements' outer s, or in no orbital, as between the atoms. Most metals' empty p shells aren't projected on, so their neighbours' counts and shares take in part of that weight.", "The remaining notes are on the crystal's structure and ground state.", "r²SCAN puts the magnetic metals Cr, Fe and Co too low in energy beside many of their compounds, so one that has been made can seem unstable, most of all where that element is among its competing phases.", "r²SCAN can give a metal moments that are too large, or that the real one lacks, and can choose the wrong order.", "r²SCAN's large moments on Cr made several metals' volumes over 5% too large in our tests."], "structure": {"cell": {"a": 8.769, "b": 5.373, "c": 5.32, "beta": 127.34}, "sites": [["Zr", "4i", 0.3749, 0, 0.6242], ["Cr", "2a", 0, 0, 0], ["Cr", "4e", 0.25, 0.25, 0], ["Mn", "2c", 0, 0, 0.5]], "relaxed_in": "r²SCAN", "starting_structure": "a calculated one from the Alexandria database"}, "values": {"filled_shells": {"Zr 4d": {"electrons_per_atom": 3.1, "centre_eV": -1.7, "lower_mark_eV": -3.6, "upper_mark_eV": -0.4}, "Cr 3d": {"electrons_per_atom": 5.0, "centre_eV": -1.93, "lower_mark_eV": -3.3, "upper_mark_eV": -0.6}, "Mn 3d": {"electrons_per_atom": 5.6, "centre_eV": -2.65, "lower_mark_eV": -3.6, "upper_mark_eV": -0.9}}, "states_at_the_fermi_level_per_eV_per_atom": 0.68, "mean_states_per_eV_per_atom_in_ranges_from_the_fermi_level": {"−1.5 to 0 eV": 1.19, "−0.3 to 0 eV": 0.73, "0 to 0.3 eV": 0.74, "0 to 1.5 eV": 1.03}, "shares_at_the_fermi_level_percent": {"Cr 3d": 37, "Zr 4d": 34, "Mn 3d": 13, "the rest": 16}, "states_at_the_fermi_level_per_eV_per_atom_of_its_element": {"Zr 4d": 0.7, "Cr 3d": 0.5, "Mn 3d": 0.53}}, "ground_state": {"method": "r²SCAN", "program": "our DFT code", "energy_above_hull_meV_per_atom": 76, "magnetic_order": "ferrimagnetic"}, "notes_on_the_results": {"notes": ["Within 1.5 eV of the Fermi level the density of states, per eV and atom and averaged over about 0.1 eV, is highest (1.48) at +1.05 eV. Within 1.5 eV of the Fermi level it is lowest (0.62) at +0.65 eV.", "The remaining notes are on the crystal's structure and ground state.", "The crystal's relaxation began in space group R-3m with 6 atoms in the primitive cell, and didn't keep that symmetry."]}, "run_times": {"this_property": ["Our DFT code, r²SCAN single point with density of states (6 atoms, 9×9×9 k-mesh, 17×17×17 k-mesh for the density of states, spin-polarised): 88 s on 16 vCPUs (AMD EPYC)."]}}